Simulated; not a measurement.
{"property": "core-level binding energies and their shifts (XPS)", "surface": "bare MgO(100)", "species": "SiH2(NEt2)2 (bis(diethylamino)silane), adsorbed whole. Its Si is bonded to 1 O of the surface; 1 of its H is bonded to 1 Mg of the surface; 2 of its N are each bonded to 1 Mg of the surface.", "structure_from": "r²SCAN+rVV10 in our DFT code relaxed it, after a search with a learned potential. It's the lowest structure found in which the adsorbate stays whole, and its reactions, which may lead lower, weren't searched for. In that functional it lies at -1.89 eV from the clean slab and the free adsorbate.", "series": ["Core levels after adsorption of the disubstituted silanes, SiH2X2, on bare MgO(100), changing the group X", "Core levels after adsorption of SiH2(NEt2)2 on bare oxides, changing the oxide"], "slab": "The slab was cut from the bulk crystal, with 3 planes, of which the lowest is held. Its back is bare and relaxed. Its pattern was then repeated in a wider cell. Here its cell has 60 Mg, 60 O, Si, 22 H, 8 C and 2 N in all, on 1.76 nm², which makes 0.57 of the added species per nm².", "definition": "A binding energy is the energy that takes one electron out of that atom's core shell, with the other electrons relaxed and the nuclei held, as in the main line of an X-ray photoelectron spectrum (XPS). It counts from the clean face's vacuum level, with the substrate's own lines held where they are on the clean face, as spectra are aligned in practice. A measured spectrum counts from the sample's Fermi level, and so lies several eV lower, so it's the distances between the lines here, the substrate's included, that compare with one. A shift is this line less the other, so that a positive one is a higher binding energy. Its initial-state part is the change in the depth of the shell's Kohn–Sham level without a hole, and its final-state part is the rest, which is negative where the hole is better screened. Satellites, multiplets and vibrations are left out.", "method": "Plane-wave PAW DFT in VASP 6.6.1, in r²SCAN, HSE06 and PBEsol, all on that one structure, with a cutoff of 450 eV, real-space projectors, Gaussian smearing of 0.05 eV, the Γ point, and the Coulomb kernel cut off across the vacuum. The PAW files are Mg_GW, O, Si_GW, H, C and N_GW. Each energy is the difference of two self-consistent total energies, with and without the hole (ΔSCF). The hole is spherical and has no spin, and the rest of the core is frozen. The runs have no spin. The electron leaves the slab. Our own classical correction turns the thin slab, with a hole in every cell, into a thick solid with one hole. It treats the hole as a charge in a layered dielectric (after Komsa and Pasquarello, Phys. Rev. Lett. 110, 095505, 2013), whose permittivity is the slab's own answer to a field in r²SCAN. With a hole the bands' fillings are held, with few or no empty bands, so VASP's warnings of too few bands and of their order are expected. The energy is minimised until a step gains under 3 meV, or for at most 16 steps (twice, if those still gain over 30), in PBEsol from the ground state's orbitals, and then in each other functional from the last one's. That aims at the state which grows out of the ground state, though where the hole pulls an empty level down, electrons can drift into it. Charges are Bader's, from critic2, and count the hole's own. They're only a rough guide to a shift, since a hole makes its atom's basin swell, and the border between two atoms of one element moves easily. So a species' gain of Bader electrons overstates what the hole draws from the slab, most of all where its atom is bonded to the surface. A bond here is a distance within about 0.4 Å of the sum of two covalent radii.", "scale": "The calculation gives only differences, so each functional is made to match one measured line of each element, which no shift depends on: Si 2p3/2 at 107.1 eV in SiH4 gas (our estimate from the 107.3 eV that Ozaki et al., 2016 give for Si 2p, which we take for the doublet's centre); N 1s at 405.52 eV in NH3 gas (as given by Jana and Herbert, 2023); C 1s at 290.84 eV in CH4 gas (as given by Wang and Chong, 2025); Mg 2p3/2 at 49.5 eV from the Fermi level in magnesium (as given by the X-Ray Data Booklet), with HSE06 made to match r²SCAN on MgCp2 gas instead; O 1s at 539.9 eV in H2O gas (as given by Ozaki et al., 2016). ", "known_errors": "Our lab check was on OH, water and small molecules on oxides, half of them on TiO₂. r²SCAN missed 14 measured shifts between two lines of one element in one sample by 0.30 eV on average, or 11% of their mean size (HSE06 by 0.31 eV and PBEsol by 0.29 eV), and by 1.1 at most, and had the right sign in 14 of the 14 of 0.2 eV or more. It missed 4 distances between lines of unlike elements by 0.34 eV on average, or 0.16% (HSE06 by 0.26 eV and PBEsol by 0.53 eV), and by 0.5 at most. That met our own marks. It had no case like this one, with such a species on this sort of substrate, so these values' errors may be larger. The scale of Mg is set in a metallic crystal, and carries over to other materials less well. On such scales r²SCAN's binding energies of gases were off from measurements by -0.1 to +0.1 eV for Sn, -1.2 to -0.3 eV for Ti, -1.1 to -0.3 eV for Cr, +0.3 to +0.4 eV for Fe and +0.2 to +0.9 eV for Co (at most 0.3%), and no other element was tested. A distance between such a line and another element's has that error too, and shifts between like compounds should be surer. On the molecules by which we chose the PAW files, r²SCAN's shifts differed on average from those of all-electron PySCF, whose whole core relaxes, by 0.18 eV for Si (7%; 6 molecules; 0.11 eV in the final-state part alone), 0.04 eV for N (1%; 8 molecules; 0.02 eV in the final-state part alone), 0.05 eV for C (1%; 10 molecules; 0.03 eV in the final-state part alone), 0.29 eV for Mg (12%; 4 molecules; 0.07 eV in the final-state part alone) and 0.03 eV for O (2%; 8 molecules; 0.05 eV in the final-state part alone). In tests on a few insulators and semiconductors, a line moved by 0.03 eV on average and 0.16 at most with the holes twice as far apart, at the same coverage (21 holes, in PBEsol); by 0.03 eV on average and 0.10 at most with a thicker slab (9 holes, in PBEsol); by 0.01 eV on average and 0.08 at most with a finer k-mesh (15 holes, in PBEsol); by 0.03 eV on average and 0.13 at most with a cutoff of 600 eV and exact projectors (9 holes, in r²SCAN). Between our thin slabs of one compound, the distance of the substrate's own lines from each other varies by up to about 0.4 eV (0.7 in SrTiO₃). No shift of a surface species from a free molecule was checked against measurements, and such a one also has the error of the face's vacuum level. The lines are for this coverage, and include the field of the species in the other cells. In three PBEsol tests outside metals, a quarter of the coverage moved a line by 0.14 to 0.37 eV, or 14 to 27% of the species' change to the vacuum level. A line also depends on its structure: bonds 0.02 Å shorter moved one molecule's Hf 4f by 0.22 eV.", "substrate": {"about": "Its own lines are of a hole on one atom near the clean slab's middle, which is only 2 Å under its outermost atoms, moved by their initial-state shifts to the mean of that element's atoms there.", "binding_energy_eV": {"Mg 2p3/2": {"r²SCAN": 53.14, "HSE06": 53.14, "PBEsol": 53.01}, "O 1s": {"r²SCAN": 533.87, "HSE06": 533.69, "PBEsol": 534.04}}, "electronic_permittivity_in_the_slab's_middle_in_r²SCAN": 3.1, "change_of_the_vacuum_level_from_the_clean_face's_in_r²SCAN_eV": -0.02}, "lines": [{"line": "Si 2p3/2", "atom": "Si1", "which_is": "Si in SiH2(NEt2)2, bonded to 2 H and 2 N, and to O of the surface", "atoms_like_it_with_itself": 1, "bond_lengths_ang": {"H": [1.55, 1.56], "N": [1.81, 1.81], "surface O": [1.73]}, "height_over_the_clean_face's_outermost_heavy_atom_ang": 1.9, "binding_energy_eV": {"r²SCAN": 105.31, "HSE06": 105.34, "PBEsol": 105.21}, "shifts": [{"from": "free SiH2(NEt2)2's Si bonded to 2 H and 2 N", "eV": {"r²SCAN": -0.81, "HSE06": -0.82, "PBEsol": -0.85}, "initial-state_part_in_r²SCAN_eV": 0.32, "final-state_part_in_r²SCAN_eV": -1.13}], "in_r²SCAN": {"bader_charge_without_and_with_the_hole_e": [2.96, 2.53], "species'_gain_of_bader_electrons_with_the_hole": 0.27, "correction_for_the_hole's_images_already_included_eV": 1.87}}, {"line": "N 1s", "atom": "N2", "which_is": "N in SiH2(NEt2)2, bonded to 2 C and Si, and to Mg of the surface", "atoms_like_it_with_itself": 2, "bond_lengths_ang": {"C": [1.47, 1.48], "Si": [1.81], "surface Mg": [2.43]}, "height_over_the_clean_face's_outermost_heavy_atom_ang": 2.5, "binding_energy_eV": {"r²SCAN": 402.68, "HSE06": 402.69, "PBEsol": 402.85}, "shifts": [{"from": "free SiH2(NEt2)2's N bonded to 2 C and Si", "eV": {"r²SCAN": -0.85, "HSE06": -0.88, "PBEsol": -0.86}, "initial-state_part_in_r²SCAN_eV": 0.19, "final-state_part_in_r²SCAN_eV": -1.04}], "in_r²SCAN": {"bader_charge_without_and_with_the_hole_e": [-1.51, -1.33], "species'_gain_of_bader_electrons_with_the_hole": 0.14, "correction_for_the_hole's_images_already_included_eV": 1.93}}, {"line": "C 1s", "atom": "C3", "which_is": "C in SiH2(NEt2)2, bonded to 2 H, N and C", "atoms_like_it_with_itself": 4, "bond_lengths_ang": {"H": [1.09, 1.1], "N": [1.47], "C": [1.52]}, "height_over_the_clean_face's_outermost_heavy_atom_ang": 3.0, "binding_energy_eV": {"r²SCAN": 289.94, "HSE06": 289.95, "PBEsol": 289.95}, "shifts": [{"from": "free SiH2(NEt2)2's C bonded to 2 H, N and C", "eV": {"r²SCAN": -1.22, "HSE06": -1.25, "PBEsol": -1.23}, "initial-state_part_in_r²SCAN_eV": -0.28, "final-state_part_in_r²SCAN_eV": -0.94}], "in_r²SCAN": {"bader_charge_without_and_with_the_hole_e": [0.36, -0.75], "species'_gain_of_bader_electrons_with_the_hole": 0.11, "correction_for_the_hole's_images_already_included_eV": 1.97}}, {"line": "C 1s", "atom": "C4", "which_is": "C in SiH2(NEt2)2, bonded to 3 H and C", "atoms_like_it_with_itself": 4, "bond_lengths_ang": {"H": [1.09, 1.09, 1.09], "C": [1.52]}, "height_over_the_clean_face's_outermost_heavy_atom_ang": 4.5, "binding_energy_eV": {"r²SCAN": 289.49, "HSE06": 289.49, "PBEsol": 289.5}, "shifts": [{"from": "free SiH2(NEt2)2's C bonded to 3 H and C", "eV": {"r²SCAN": -0.72, "HSE06": -0.73, "PBEsol": -0.73}, "initial-state_part_in_r²SCAN_eV": -0.02, "final-state_part_in_r²SCAN_eV": -0.7}], "in_r²SCAN": {"bader_charge_without_and_with_the_hole_e": [0.0, -1.1], "species'_gain_of_bader_electrons_with_the_hole": 0.1, "range_of_the_like_atoms'_initial-state_shifts_from_this_one_eV": [0.0, 0.07], "correction_for_the_hole's_images_already_included_eV": 2.1}}, {"line": "Mg 2p3/2", "atom": "Mg5", "which_is": "surface Mg bonded to 5 O, and to N of the species", "atoms_like_it_with_itself": 2, "bond_lengths_ang": {"O": [2.02, 2.12, 2.12, 2.17, 2.22], "species N": [2.43]}, "height_over_the_clean_face's_outermost_heavy_atom_ang": 0.1, "binding_energy_eV": {"r²SCAN": 53.72, "HSE06": 53.76, "PBEsol": 53.56}, "shifts": [{"from": "the substrate's own line", "eV": {"r²SCAN": 0.58, "HSE06": 0.62, "PBEsol": 0.55}, "initial-state_part_in_r²SCAN_eV": 0.51, "final-state_part_in_r²SCAN_eV": 0.07}], "in_r²SCAN": {"bader_charge_without_and_with_the_hole_e": [1.68, 2.25], "correction_for_the_hole's_images_already_included_eV": 1.72}}, {"line": "O 1s", "atom": "O6", "which_is": "surface O bonded to 5 Mg, and to Si of the species", "atoms_like_it_with_itself": 1, "bond_lengths_ang": {"Mg": [2.19, 2.21, 2.22, 2.22, 2.27], "species Si": [1.73]}, "height_over_the_clean_face's_outermost_heavy_atom_ang": 0.1, "binding_energy_eV": {"r²SCAN": 535.18, "HSE06": 535.02, "PBEsol": 535.25}, "shifts": [{"from": "the substrate's own line", "eV": {"r²SCAN": 1.31, "HSE06": 1.33, "PBEsol": 1.21}, "initial-state_part_in_r²SCAN_eV": 1.38, "final-state_part_in_r²SCAN_eV": -0.07}], "in_r²SCAN": {"bader_charge_without_and_with_the_hole_e": [-1.7, -0.99], "correction_for_the_hole's_images_already_included_eV": 1.76}}, {"line": "Mg 2p3/2", "atom": "Mg7", "which_is": "surface Mg bonded to H and 5 O", "atoms_like_it_with_itself": 1, "bond_lengths_ang": {"H": [2.02], "O": [2.03, 2.11, 2.12, 2.12, 2.21]}, "height_over_the_clean_face's_outermost_heavy_atom_ang": 0.0, "binding_energy_eV": {"r²SCAN": 53.69, "HSE06": 53.73, "PBEsol": 53.53}, "shifts": [{"from": "the substrate's own line", "eV": {"r²SCAN": 0.55, "HSE06": 0.59, "PBEsol": 0.52}, "initial-state_part_in_r²SCAN_eV": 0.48, "final-state_part_in_r²SCAN_eV": 0.07}], "in_r²SCAN": {"bader_charge_without_and_with_the_hole_e": [1.67, 2.25], "correction_for_the_hole's_images_already_included_eV": 1.71}}], "agreement_of_the_functionals": {"shifts_whose_sign_they_agree_on": 7, "shifts_whose_sign_they_disagree_on": 0, "their_mean_span": "0.05 eV, or 6% of the shifts' mean size"}, "clean_face's_top_atoms'_binding_energies_in_r²SCAN_eV": ["O bonded to 5 Mg, 0.0 Å deep: 533.71", "Mg bonded to 5 O, 0.0 Å deep: 53.87"], "structure": {"about": "In Å, with z along the outward normal. The atoms with lines are numbered, and the rest of the species and the slab's nearest atoms follow.", "cell_ang": [[13.266, 0.0, 0.0], [0.0, 13.266, 0.0], [0.0, 0.0, 20.0]], "atoms": ["Si1 0.00 0.00 0.00", "N2 0.52 1.63 0.59", "C3 1.86 1.82 1.16", "C4 0.62 -2.44 2.66", "Mg5 -0.71 -2.10 -1.79", "O6 0.01 0.00 -1.73", "Mg7 -2.08 0.70 -1.86", "H 1.48 -0.49 0.08", "H -1.47 0.49 0.06", "C 0.39 -2.57 1.16", "N -0.56 -1.61 0.59", "C -1.89 -1.71 1.22", "C -2.46 -3.13 1.27", "H 0.98 -1.43 2.90", "H -0.28 -2.62 3.24", "H 1.38 -3.15 2.99", "H 1.34 -2.45 0.63", "H 0.05 -3.59 0.94", "H -1.87 -1.30 2.24", "H -2.57 -1.09 0.64", "H -1.99 -3.74 2.04", "H -2.30 -3.64 0.32", "H -3.53 -3.09 1.48", "C 1.96 1.57 2.66", "C -0.48 2.51 1.22", "C -0.09 3.98 1.27", "H 1.64 0.55 2.90", "H 1.35 2.26 3.24", "H 3.00 1.68 2.99", "H 2.20 2.84 0.94", "H 2.54 1.16 0.63", "H -1.40 2.41 0.64", "H -0.71 2.16 2.24", "H 0.66 4.19 2.04", "H 0.35 4.29 0.32", "H -0.96 4.59 1.48", "O -1.34 -4.02 -1.88", "O -4.01 1.34 -1.88", "Mg 2.08 -0.70 -1.86", "O -1.98 0.66 -3.96", "O 1.34 -2.67 -1.90", "O -1.34 2.68 -1.89", "O -2.68 -1.34 -1.89", "O -0.66 -1.98 -3.96", "Mg 0.70 2.10 -1.79", "Mg 0.00 0.00 -4.00", "O 1.35 4.02 -1.88", "Mg -3.34 -3.32 -1.92", "Mg -0.68 4.66 -1.92", "O 2.67 1.34 -1.90", "Mg 0.67 -4.66 -1.92", "Mg -4.66 -0.67 -1.92", "Mg -3.32 3.34 -1.92", "Mg -3.98 1.33 -3.99", "Mg -1.33 -3.98 -3.99", "Mg -1.32 2.65 -3.97", "Mg -2.65 -1.33 -3.97", "Mg 1.32 -2.65 -3.97", "O 0.66 1.98 -3.96", "O 1.98 -0.66 -3.96"]}, "run_times": ["the ground state of a slab in VASP, in PBEsol and then r²SCAN and then HSE06, with its answer to a field (153 atoms): 1,724 s on 16 vCPUs (AMD EPYC).", "a core hole of a slab in VASP, in PBEsol and then r²SCAN and then HSE06, 7 runs (153 atoms): 530 to 962 s each on 16 vCPUs (AMD EPYC, Intel Xeon)."]}